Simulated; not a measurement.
{"formula": "NiRh2F12", "space_group": "P-1", "property": "electronic permittivity and Born charges", "method": {"name": "HSE06 perturbation theory, with the ions held, on the structure from r²SCAN+U+rVV10 (U = 2.4 eV on Ni), in its magnetic order", "program": "dft", "known_error": "In our tests of HSE06 on 15 magnetic insulators, beside four in which it gave no value or didn't finish, the electronic permittivity was typically 6% from the measured one, and no crystal's mean error was much over 10%, except in two compounds of Eu, whose values were 20 and 51% too high, but no tested crystal was made of layers or chains or had a moment on a 4d or 5d metal."}, "notes": ["The indices and the reflectance, at normal incidence, hold well below the gap and above the vibrations, and the polarisability is by Clausius and Mossotti's relation. A single permittivity is a mean over directions, and the single index and the reflectance follow from the mean electronic permittivity. The principal indices are listed lowest first, and the birefringence is their spread.", "Tensors have x along a and y in the plane of a and b, and a Born tensor is that of the atom at its site's listed position, with a row for each direction of the field. An element's sites are numbered in the structure's order.", "The structure's stability wasn't tested in HSE06.", "The remaining notes are on the crystal's structure and ground state.", "r²SCAN+U+rVV10 can choose the wrong magnetic order, or give one to a crystal that really has none."], "caution": "Some of these results are doubtful; see the notes after them.", "structure": {"cell": {"a": 4.853, "b": 5.304, "c": 8.313, "alpha": 74.29, "beta": 89.48, "gamma": 62.58}, "sites": [["Ni", "1a", 0, 0, 0], ["Rh", "2i", 0.2548, 0.5031, 0.7428], ["F", "2i", 0.0198, 0.2596, 0.1259], ["F", "2i", 0.0341, 0.2587, 0.4409], ["F", "2i", 0.0637, 0.2455, 0.7931], ["F", "2i", 0.4518, 0.7343, 0.7026], ["F", "2i", 0.4648, 0.7445, 0.0526], ["F", "2i", 0.4678, 0.7435, 0.3664]], "relaxed_in": "r²SCAN+U+rVV10 (U = 2.4 eV on Ni)", "starting_structure": "a guess, made by putting other elements into another crystal's structure, and relaxing or resizing it with learned potentials"}, "values": {"electronic_permittivity": 3.22, "refractive_index": 1.79, "principal_refractive_indices": [1.776, 1.796, 1.81], "birefringence": 0.034, "reflectance_below_the_gap": 0.081, "electronic_polarisability_Å3_per_formula_unit": 18.4, "electronic_permittivity_tensor": [[3.24, -0.03, -0.03], [-0.03, 3.25, 0], [-0.03, 0, 3.16]], "born_charges_e": [{"site": "Ni", "mean": 2.39, "tensor": [[2.34, -0.21, -0.43], [0.13, 2.65, -0.14], [0.38, -0.05, 2.18]]}, {"site": "Rh", "mean": 4.3, "tensor": [[4.43, 0, 0.43], [-0.29, 4.09, -0.03], [-0.03, -0.14, 4.37]]}, {"site": "F1", "mean": -1.09, "tensor": [[-0.63, 0.37, 0.23], [0.29, -1.63, -0.76], [0.16, -0.84, -1.03]]}, {"site": "F2", "mean": -0.81, "tensor": [[-0.65, 0.2, -0.54], [0.2, -0.52, 0.33], [-0.48, 0.41, -1.27]]}, {"site": "F3", "mean": -1.08, "tensor": [[-1.58, -0.7, 0.49], [-0.68, -0.85, 0.38], [0.47, 0.37, -0.8]]}, {"site": "F4", "mean": -0.75, "tensor": [[-1.16, -0.49, 0.11], [-0.47, -0.62, 0.09], [0.12, 0.16, -0.46]]}, {"site": "F5", "mean": -1.07, "tensor": [[-1.08, 0.43, -0.61], [0.44, -0.8, 0.45], [-0.64, 0.46, -1.32]]}, {"site": "F6", "mean": -0.7, "tensor": [[-0.5, 0.3, 0.11], [0.45, -1.0, -0.39], [0.21, -0.4, -0.6]]}]}, "ground_state": {"method": "r²SCAN+U+rVV10", "program": "dft", "energy_above_hull_meV_per_atom": 0, "magnetic_order": "antiferromagnetic"}, "notes_on_the_results": {"notes": ["Light that passes straight through the layers has indices of 1.794 and 1.809, which differ by 0.015.", "Where the gap without exact exchange is narrow or closed, as it is here, HSE06's electronic permittivity can be far off.", "The remaining notes are on the crystal's structure and ground state.", "The crystal has moments on Rh, which has no U, and in our tests on such compounds the gap in r²SCAN+U+rVV10 was typically a third of HSE06's.", "The ground state leaves out spin–orbit coupling, which is strong on Rh, and can change or remove the moments, and with them the order and any gap."]}, "run_times": {"this_property": ["HSE06 single point (30 atoms, 24 k-points, spin-polarised): 26 min on 16 vCPUs (AMD EPYC).", "HSE06 DFPT permittivity and Born charges with their ground state (30 atoms, 24 k-points, further k-points of its own for the field's response, spin-polarised): 18 min on 32 vCPUs (AMD EPYC).", "Together these used 16 vCPU-hours."]}}